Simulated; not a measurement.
{"formula": "La2O3", "space_group": "P-3m1", "property": "relaxed structure and ground state", "method": {"name": "revPBE", "program": "dft", "in_general": "The crystal is relaxed with density functional theory in a plane-wave PAW code, using revPBE, a GGA functional, with spin. DFT starts from a learned potential's guess (PET-MAD or PET-OMat) where that lies near the starting structure, and from the starting structure too where the guess goes far. A few collinear magnetic orders are tried wherever a moment survives, and the relaxation keeps the starting symmetry unless such an order lowers it. All this is at 0 K, for perfectly ordered crystals, without zero-point energy, spin–orbit coupling, a Hubbard U or long-range dispersion forces."}, "values": {"volume_Å3_per_atom": 16.98, "density_g_per_cm3": 6.37, "formation_energy_eV_per_atom": -3.247, "band_gap_eV": 3.86, "least_direct_gap_eV": 4.04, "magnetic_order": "none"}, "structure": {"cell": {"a": 3.957, "c": 6.261}, "sites": [["La", "2d", "1/3", "2/3", 0.2484], ["O", "1a", 0, 0, 0], ["O", "2d", "1/3", "2/3", 0.645]], "relaxed_in": "revPBE", "starting_structure": "a calculated one from the Materials Project", "before_relaxation": {"space_group": "P-3m1", "cell": {"a": 3.931, "c": 6.112}, "sites": [["La", "2d", "1/3", "2/3", 0.2462], ["O", "1a", 0, 0, 0], ["O", "2d", "1/3", "2/3", 0.6459]]}}, "notes_on_the_results": {"notes": ["Relaxed La₂O₃: space group P-3m1, 5 atoms in the primitive cell, 16.98 Å³ per atom, 6.37 g/cm³", "Neighbours: La has 7 O (3 at 2.38, 1 at 2.48 and 3 at 2.76 Å). O1 has 6 La at 2.76 Å. O2 has 4 La (3 at 2.38 and 1 at 2.48 Å). The shortest La–La distance is 3.86 Å.", "Formation energy: −3.247 eV per atom, from double hcp La (space group P6_3/mmc) and O₂ molecules.", "Magnetism: no moments survive from a start with parallel spins.", "Band gap (revPBE): 3.86 eV, indirect, from L to M. The least direct gap is 4.04 eV, at K."]}, "run_times": {"this_calculation": ["revPBE single point, 2 runs (5 atoms): 3 s (144 k-points, spin-polarised) and 4 s (450 k-points) on 4 vCPUs (AMD EPYC).", "revPBE relaxation (5 atoms, 144 k-points, 7 steps): 4 s on 4 vCPUs (AMD EPYC).", "revPBE single point with band energies, 3 runs (5 atoms, 144 k-points): from 4 s (bands at 101 k-points) to 4 s (bands at 33 k-points) on 4 vCPUs (AMD EPYC), summing to 12 s.", "Together these used 92 vCPU-seconds."]}}